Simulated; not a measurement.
{"formula": "TiS2", "space_group": "R-3m", "property": "dielectric response", "method": {"name": "r²SCAN perturbation theory for the field, and r²SCAN+rVV10 finite displacements for the vibrations, at 0 K", "program": "dft", "known_error": "In our tests against measurements, in r²SCAN, electronic permittivities were typically 5% off (81 crystals)."}, "notes": ["The remaining notes are on the crystal's structure and ground state.", "A crystal with this formula and space group has been made, but this one began from another, predicted structure, and needn't have the same arrangement of atoms."], "caution": "Some of these results are doubtful; see the notes after them.", "values": {"static_permittivity": null, "electronic_permittivity": null, "ionic_permittivity": null, "refractive_index": null, "principal_refractive_indices": null, "birefringence": null, "reflectance_below_the_gap": null, "electronic_polarisability_Å3_per_formula_unit": null, "static_permittivity_tensor": null, "electronic_permittivity_tensor": null, "born_charges_e": null, "infrared_active_frequencies_cm-1": null, "permittivity_that_each_adds": null, "other_optical_frequencies_cm-1": null, "highest_polar_longitudinal_frequency_cm-1": null}, "structure": {"cell": {"a": 3.411, "c": 17.816}, "sites": [["Ti", "3a", 0, 0, 0], ["S", "6c", 0, 0, 0.2544]], "relaxed_in": "r²SCAN+rVV10", "starting_structure": "a calculated one from the Open Quantum Materials Database"}, "ground_state": {"method": "r²SCAN+rVV10", "program": "dft", "energy_above_hull_meV_per_atom": 10, "magnetic_order": "none"}, "notes_on_the_results": {"notes": ["The numbers that follow are only as calculated, and are too unsure to count as results. In r²SCAN+rVV10 the gap is only 0.09 eV, under our limit of 0.1 eV, below which the response to a field may not be converged.", "Electronic permittivity ε∞, with the ions held: 19.76 in the plane of a and b and 5.78 along c, with a mean of 15.10. Well below the gap and above the vibrations, the mean gives a refractive index of 3.886, and the birefringence is 2.041, with the lower index for a field along c. The least direct gap is only 0.59 eV in r²SCAN+rVV10, whose gaps are usually too narrow, so the electronic permittivity and the figures that grow with it may be too large. In our tests r²SCAN's ε∞ was 7% above measurement in GaAs, but 29% in Cu₂O, whose band edge has d states.", "Born charges in e, as means over directions: Ti +5.97 (principal values +1.67, +8.11 and +8.11), S −2.98 (principal values −4.06, −4.06 and −0.84).", "Static permittivity, with the ions free and the cell held: 155 in the plane of a and b and 6.36 along c, with a mean of 106. Of the 90.6 that the ions add to the mean permittivity, 90.4 comes from the vibration at 121 cm⁻¹ (kinetic energy 57% Ti and 43% S). The polar vibrations' mean frequency, weighted by what each adds and taken over inverse squares, is 121 cm⁻¹.", "Optical vibrations at Γ, without the longitudinal shift, in cm⁻¹: 121* (×2), 248 (×2), 342, 378*. Those marked * are infrared-active. The lowest optical vibration's kinetic energy is 57% Ti and 43% S, and the highest one's 57% Ti and 43% S. With the field that a long polar wave brings, the highest frequency in any direction is 397 cm⁻¹.", "The remaining notes are on the crystal's structure and ground state.", "The crystal lies 10 meV per atom above another structure of this formula, one from the Materials Project in space group P-3m1.", "In r²SCAN+rVV10, a gap as narrow as this crystal's is often half the real one, or less."]}, "run_times": {"this_property": ["r²SCAN+rVV10 finite-difference Γ-point phonons with their ground state (3 atoms, 784 k-points): 8 s on 16 vCPUs (AMD EPYC).", "r²SCAN DFPT permittivity and Born charges with their ground state (3 atoms, 784 k-points, 2,646-point k-mesh for the density and further k-points of its own for the field's response): 45 s on 4 vCPUs (AMD EPYC).", "Together these used 5.1 vCPU-minutes."]}}